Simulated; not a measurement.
{"formula": "BaHo2CuO5", "space_group": "Pnma", "property": "band gap", "method": {"name": "HSE06, without phonons or spin–orbit coupling", "program": "our DFT code", "known_error": "In our tests on nine magnetic oxides of copper, HSE06's gap was always wider than the measured one, by 1.4 eV on average."}, "notes": ["Whether the gap is direct is judged in the zone of the magnetic cell, which is twice as large as the crystal's primitive cell and folds its bands.", "Real 4f levels can lie within the gap, and absorb light below it.", "Excitations within a partly filled d shell can absorb light far below this gap.", "The remaining notes are on the crystal's structure and ground state.", "Ho is calculated as trivalent, with its 4f electrons held in the core, so their moment and levels are left out. Its PAW file is pslibrary's, regenerated with an added f projector that was set by agreement with VASP.", "r²SCAN can choose the wrong magnetic order, or give one to a crystal that really has none."], "structure": {"cell": {"a": 12.1, "b": 5.634, "c": 7.106}, "sites": [["Ba", "4c", 0.0951, 0.25, 0.0695], ["Ho", "4c", 0.2121, 0.25, 0.6152], ["Ho", "4c", 0.4258, 0.25, 0.8973], ["Cu", "4c", 0.3392, 0.25, 0.2839], ["O", "4c", 0.3994, 0.25, 0.5827], ["O", "8d", 0.0676, 0.5062, 0.6638], ["O", "8d", 0.2277, 0.0041, 0.3561]], "relaxed_in": "r²SCAN", "starting_structure": "a measured one from the Crystallography Open Database"}, "values": {"band_gap_eV": 3.75, "gap_type": "direct", "least_direct_gap_eV": 3.75, "sizes_of_the_largest_moments_within_atomic_spheres_μB": {"Cu": 0.71}}, "ground_state": {"method": "r²SCAN", "program": "our DFT code", "energy_above_hull_meV_per_atom": 0, "band_gap_eV": 1.59, "magnetic_order_without_4f_moments": "antiferromagnetic"}, "run_times": {"this_property": ["Our DFT code, HSE06 single point with band energies (72 atoms, 4 k-points, bands at 6 k-points, spin-polarised): 24 min on 32 vCPUs (AMD EPYC)."]}}